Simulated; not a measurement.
{"formula": "Ti3Fe2Ga3", "space_group": "P-62m", "property": "surface energy and work function", "of": {"face": "(1 1 -2 0)", "terminations": ["2 Fe, with Ti at 0.53 Å beneath it as cut", "2 Ga, with Ga at 0.98 Å beneath it as cut"]}, "method": {"name": "r²SCAN on a slab", "program": "dft", "known_error": "In our r²SCAN tests on four faces of Fe and Ni, work functions were 0.25 to 1.0 eV too low, and Fe's mean surface energy matched measurement; other magnets' are untested."}, "notes": ["The slab was started in the crystal's magnetic order, and no other was tried at the face.", "The surface stress is rough: in our test on one face of a metal, it went from 0.8 to 1.9 N/m with the mesh and the thickness.", "The moments are sizes, for each element's outermost atoms, however deep those lie. Each is within a sphere whose radius is about 0.4 of its atom's shortest bond, so a change in that bond at the face changes the value by that alone.", "The cut breaks 17.0 Ti–Ga (2.76 to 2.87 Å), 11.3 Fe–Ga (2.60 Å), 11.3 Ti–Fe (2.51 Å) and 5.7 Ga–Ga (2.70 Å) bonds per nm², for the two new faces together.", "The slab's two sides differ, so its energy and stress are their means, and any pair of numbers is in the order of the terminations.", "The slab is bare and stoichiometric. A learned potential (PET-OMat) chose its cut and starting positions, from which r²SCAN relaxed it, with its middle held. A reconstruction may have been missed, and no other thickness was tried.", "The remaining notes are on the crystal's structure and ground state.", "r²SCAN puts the magnetic metals Cr, Fe and Co too low in energy beside many of their compounds, so one that has been made can seem unstable, most of all where that element is among its competing phases.", "r²SCAN can give a metal moments that are too large, or that the real one lacks, and can choose the wrong order."], "structure": {"cell": {"a": 6.645, "c": 3.067}, "sites": [["Ti", "3f", 0.4202, 0, 0], ["Fe", "2d", "1/3", "2/3", 0.5], ["Ga", "3g", 0.7652, 0, 0.5]], "relaxed_in": "r²SCAN", "starting_structure": "a calculated one, made by putting other elements into a structure from the Materials Project or the Crystallography Open Database and relaxing it with the learned potential PET-OMat", "slab": {"atoms": 32, "thickness_A": 13.3, "surface_cell": {"a": 3.07, "b": 11.51, "gamma": 90.0}}}, "values": {"mean_surface_energy_J_per_m2": 1.66, "work_function_eV": [4.11, 4.67], "mean_tensile_surface_stress_averaged_over_directions_N_per_m": 2.3, "outer_atoms_move_out_from_slab_middle_A": [{"Fe": 0.19}, {"Ga": -0.05}], "moment_within_spheres_of_topmost_atoms_μB": [{"Fe": 2.92, "Ti": 0.95}, {"Fe": 1.63, "Ti": 0.47}], "their_moment_within_spheres_in_the_crystal_μB": [{"Fe": 1.85, "Ti": 0.5}, {"Fe": 1.85, "Ti": 0.5}]}, "ground_state": {"method": "r²SCAN", "program": "dft", "energy_above_hull_meV_per_atom": 88, "magnetic_order": "ferrimagnetic"}, "notes_on_the_results": {"notes": ["Another cut of this face gives 1.74 J/m², as the mean of its two sides."]}, "run_times": {"this_property": ["The learned potential PET-OMat, first guess at the structure, which DFT may not use (8 atoms): 8 s on 4 vCPUs (AMD EPYC).", "The learned potential PET-OMat, screening and relaxations of candidate slabs, 3 runs (at most 96 atoms): from 31 s (1 face) to 2.4 min (9 faces) on 16 vCPUs (AMD EPYC), summing to 3.7 min.", "r²SCAN relaxation in a fixed cell, 5 runs (spin-polarised, cell with vacuum): from 33 s (32 atoms, 36 k-points, 4 steps) to 3.3 min (32 atoms, 48 k-points, 5 steps) on 16 vCPUs, summing to 10 min.", "r²SCAN single point, 9 runs (spin-polarised): from 31 s (8 atoms, 1,782 k-points) to 2.6 min (32 atoms, 90 k-points, cell with vacuum) on 16 vCPUs, summing to 13 min.", "Together these used 7.3 vCPU-hours.", "These runs were for 5 cuts of its faces together."]}}